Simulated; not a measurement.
{"formula": "Sr3LaCo2O8", "space_group": "Cm", "property": "surface energy and band edges", "of": {"face": "(1 1 0)", "terminations": ["half a plane of Co, with Sr at 0.72 Å, O at 0.81 Å, 2 O at 1.29 Å and SrO at 1.75 Å beneath it as cut", "half a plane of Co, with Sr at 0.69 Å, O at 0.84 Å, 2 O at 1.25 Å and O at 1.69 Å beneath it as cut"]}, "method": {"name": "r²SCAN+U (U = 2.3 eV on Co) on a slab", "program": "dft"}, "notes": ["The cut leaves half of one plane on each side, and a face that ends in a whole plane can have very different values.", "The cut breaks 19.1 Sr–O (2.61 to 2.73 Å), 8.2 Co–O (1.93 to 2.12 Å) and 2.7 La–O (2.72 Å) bonds per nm², for the two new faces together.", "The slab's two sides differ, so its energy and stress are their means, and any pair of numbers is in the order of the terminations.", "In the slab, the orbitals that have a U started from the crystal's own filling. The free atoms were slightly shaken. The outer ions' other fillings weren't searched, and one may lie lower.", "The slab is bare and stoichiometric. A learned potential (PET-OMat) chose its cut and starting positions, from which r²SCAN+U relaxed it, with its middle held.", "The remaining notes are on the crystal's structure and ground state.", "The crystal's structure is within 0.1 Å of space group Amm2.", "In our tests on oxides, the gap in r²SCAN with a U missed measured ones by 0.5 eV on average, and was about as often too wide as too narrow.", "r²SCAN+U can choose the wrong magnetic order, or give one to a crystal that really has none.", "With a U, an order of the d orbitals can distort a crystal far more than it really does."], "caution": "Some of these results are doubtful; see the notes after them.", "structure": {"cell": {"a": 12.52, "b": 5.41, "c": 5.368, "beta": 90.03}, "sites": [["Sr", "2a", 0, 0, 0], ["Sr", "2a", 0.2135, 0, 0.4996], ["Sr", "2a", 0.4974, 0, 0.4985], ["La", "2a", 0.7159, 0, 0.9978], ["Co", "2a", 0.3586, 0, 0.9995], ["Co", "2a", 0.8585, 0, 0.4996], ["O", "2a", 0.0116, 0, 0.4974], ["O", "2a", 0.1946, 0, 0.9984], ["O", "2a", 0.5277, 0, 0], ["O", "2a", 0.6997, 0, 0.5016], ["O", "4b", 0.3541, 0.256, 0.2484], ["O", "4b", 0.3556, 0.2558, 0.7499]], "relaxed_in": "r²SCAN+U (U = 2.3 eV on Co)", "starting_structure": "a calculated one from the Materials Project", "slab": {"atoms": 84, "thickness_A": 14.9, "surface_cell": {"a": 5.37, "b": 13.64, "gamma": 90.0}}}, "values": {"mean_surface_energy_J_per_m2": null, "ionisation_energy_eV": null, "electron_affinity_eV": null}, "ground_state": {"method": "r²SCAN+U", "program": "dft", "energy_above_hull_meV_per_atom": 0, "magnetic_order": "antiferromagnetic", "kind_of_order_is_decided_in_this_method": false}, "notes_on_the_results": {"notes": ["The slab, or the cell that it's set against, may not have kept the crystal's state of spins and orbitals, since the slab has under a quarter of that cell's gap. So its figures are unreliable, and none is given as a value.", "The remaining notes are on the crystal's structure and ground state.", "The crystal's relaxation began in space group Amm2 with 14 atoms in the primitive cell, and didn't keep that symmetry."], "on_the_method": {"known_error": "None applies, since it gives no value."}}, "run_times": {"this_property": ["The learned potential PET-OMat, first guess at the structure, which DFT may not use (28 atoms): 12 s on 4 vCPUs (AMD EPYC).", "The learned potential PET-OMat, screening and relaxations of candidate slabs, 4 runs: from 79 s (at most 96 atoms, 1 face) to 5.1 min (at most 200 atoms, 5 faces) on 16 vCPUs, summing to 12 min.", "r²SCAN+U single point, with its SCF unconverged, 2 runs (56 atoms, 36 k-points, spin-polarised, cell with vacuum): 39 to 57 min each on 16 vCPUs (AMD EPYC).", "r²SCAN+U single point, out of memory (56 atoms, 36 k-points, spin-polarised, cell with vacuum): 8 s on 16 vCPUs (AMD EPYC).", "r²SCAN+U single point, out of memory (140 atoms, 44 k-points, spin-polarised, cell with vacuum): 2.4 min on 32 vCPUs (Intel Xeon).", "r²SCAN+U single point, 10 runs (spin-polarised): from 54 s (28 atoms, 126 k-points) to 30 min (140 atoms, 18 k-points, cell with vacuum) on 16 vCPUs (AMD EPYC), summing to 75 min.", "r²SCAN+U single point, 4 runs (140 atoms, spin-polarised, cell with vacuum): from 39 min (18 k-points) to 1.9 h (44 k-points) on 32 vCPUs, summing to 4.2 h.", "r²SCAN+U relaxation in a fixed cell, 8 runs (spin-polarised): from 6.4 min (28 atoms, 126 k-points, 12 steps) to 18 min (84 atoms, 10 k-points, cell with vacuum, 12 steps) on 16 vCPUs, summing to 91 min.", "r²SCAN+U single point with band energies (28 atoms, 60 k-points, bands at 1 k-point, spin-polarised): 41 s on 16 vCPUs (AMD EPYC).", "r²SCAN+U single point with band energies (28 atoms, 18 k-points, bands at 1 k-point, spin-polarised): 57 s on 4 vCPUs (Intel Xeon).", "HSE06 single point with band energies (28 atoms, 18 k-points, bands at 6 k-points, spin-polarised): 3.4 min on 16 vCPUs (AMD EPYC).", "Together these used 211 vCPU-hours.", "These runs were for 6 cuts of its faces together."]}}